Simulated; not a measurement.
{"formula": "Ba7Ca5", "space_group": "C2/m", "property": "magnetic ground state among collinear orders", "method": {"name": "r²SCAN", "program": "dft", "known_error": "On metals with no moment on V to Ni or in an f shell in our tests, it told rightly whether a magnet has a net moment or is an antiferromagnet in 4 of 7, gave moments to 7 of 18 that have no magnetic order, and made weak magnets' moments several times too large. Its competing phases and elements may have used any of our builds. Put on one zero, their energies agreed within 0.13 meV per atom in nine of ten, but about one magnetic run in fifty ended in another state."}, "notes": ["The moments are spins alone, and a site's is that within a sphere whose radius is about 0.4 of its atom's shortest bond.", "A label such as Ba2 counts that element's sites, in the structure's order.", "The polarisation is averaged over about 0.1 eV."], "caution": "Some of these results are doubtful; see the notes after them.", "structure": {"cell": {"a": 14.603, "b": 6.824, "c": 13.647, "beta": 90.55}, "sites": [["Ba", "2a", 0, 0, 0], ["Ba", "4i", 0.1712, 0, 0.2457], ["Ba", "4i", 0.3372, 0, 0.5018], ["Ba", "4i", 0.4914, 0, 0.2349], ["Ca", "2c", 0, 0, 0.5], ["Ca", "4i", 0.1634, 0, 0.7392], ["Ca", "4i", 0.3145, 0, 0.9824]], "relaxed_in": "r²SCAN", "starting_structure": "a calculated one from the Alexandria database"}, "values": {"magnetic_order": "ferromagnetic", "kind_of_order_is_decided_in_this_method": true, "net_moment_μB_per_formula_unit": 0.82, "magnetisation_T": 0.014, "site_moments_μB": {"Ba2": 0.03, "Ba4": 0.04, "Ca1": 0.04, "Ca3": 0.04}, "spin_polarisation_at_fermi_level_percent": 12, "list_of_orders": [{"order": "parallel spins", "energy_meV_per_magnetic_atom": 0}, {"order": "parallel spins on Ba2 and Ba4 with Ba3 opposed", "energy_meV_per_magnetic_atom": 8.5}, {"order": "spins opposed in all of the Ba1–Ba2 pairs at 6.80 Å", "energy_meV_per_magnetic_atom": 9.7}, {"order": "spins opposed in all of the Ca1–Ca2 pairs at 4.02 Å and none of the Ba1–Ba2 pairs at 6.80 Å (0.2 μB on only 3/5 of the Ba and 0.2 μB on Ca)", "energy_meV_per_magnetic_atom": 21}]}, "ground_state": {"method": "r²SCAN", "program": "dft", "energy_above_hull_meV_per_atom": 25}, "notes_on_the_results": {"notes": ["By their coarse meshes of k-points, the list's energies can be several meV off.", "Another structure of this formula, one from Alexandria in space group Cmmm, lies 6 meV per atom below the crystal.", "DFT often gives a metal weak moments that the real one lacks, so this one's may not be real.", "This is the lowest state found from ten collinear starts. The list's distances and energies, per magnetic atom, are from rougher runs with fewer k-points, on the structure relaxed from parallel spins. With the two compared states relaxed and with the full k-points, the best other state lies 6.6 meV per magnetic atom higher. The list leaves out the state without moments, which lies at +31. The atoms that count as magnetic here are 4/7 of the Ba and all of the Ca."]}}